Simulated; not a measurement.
{"formula": "CuCo2O4", "space_group": "I4_1/amd", "property": "a calculation that gave no result", "of": {"calculation": "magnetocrystalline anisotropy", "settings": {"functional": "r2SCAN", "self-consistent": false}}, "method": {"name": "magnetocrystalline anisotropy, for the crystal as relaxed in r²SCAN+U (U = 3 eV on Cu and 2.3 eV on Co)", "program": "dft"}, "notes": ["The remaining notes are on the crystal's structure and ground state.", "A non-collinear magnetic order, of which none was calculated, may be lower.", "In our tests on ten oxides and oxychlorides of divalent Cu, the gap in r²SCAN with a U missed measured ones by 0.4 eV on average, and was from 1.0 too narrow to 0.4 too wide.", "r²SCAN+U can choose the wrong magnetic order, or give one to a crystal that really has none.", "Where Cu is beyond divalent, the gap and the moments can be false: r²SCAN with a U gave both to LaCuO₃, whose films are paramagnetic metals (Wang et al., arXiv:2504.07369, 2025).", "With a U, an order of the d orbitals can distort a crystal far more than it really does."], "structure": {"origin_choice": 2, "cell": {"a": 5.869, "c": 7.495}, "sites": [["Cu", "4a", 0, 0.75, 0.125], ["Co", "8d", 0, 0, 0.5], ["O", "16h", 0, 0.0407, 0.2478]], "relaxed_in": "r²SCAN+U (U = 3 eV on Cu and 2.3 eV on Co)", "starting_structure": "a calculated one from the Open Quantum Materials Database"}, "ground_state": {"method": "r²SCAN+U", "program": "dft", "energy_above_hull_meV_per_atom": 2, "magnetic_order": "antiferromagnetic"}, "notes_on_the_results": {"notes": ["The anisotropy is not settled, since second variation couldn't be solved, and self-consistent runs alone aren't made for an order of so low a symmetry. The finest k-mesh has 64 points, with a smearing of 0.05 eV.", "The remaining notes are on the crystal's structure and ground state.", "The crystal's relaxation began in space group Fd-3m with 14 atoms in the primitive cell, and didn't keep that symmetry."]}, "run_times": {"this_calculation": ["r²SCAN single point with force-theorem magnetic anisotropy, stopped by an error (28 atoms, 32 k-points, spin-polarised): 65 s on 16 vCPUs (AMD EPYC).", "r²SCAN single point, 2 runs (28 atoms, 32 k-points, spin-polarised): 2.1 to 2.2 min each on 4 vCPUs (AMD EPYC).", "r²SCAN single point, 2 runs (28 atoms, 64 k-points, spin-polarised): 55 to 56 s each on 16 vCPUs (AMD EPYC).", "pymatgen, Ewald sums of magnetic dipoles: 1 s on 4 vCPUs (Intel Xeon).", "Together these used 64 vCPU-minutes."]}}